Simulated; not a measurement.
{"formula": "La2CoB10", "space_group": "Pbam", "property": "Bader charges", "method": {"name": "r²SCAN, with Bader's analysis of the density", "program": "our DFT code", "known_error": "In our tests on over 100 crystals, our DFT code's and VASP's mean charges of an element differed by 0.01 e in the median, and by about 0.3 e at most, in perchlorates, where our DFT code's match a calculation with all the electrons."}, "notes": ["A Bader charge is not an oxidation state: in a salt it's usually smaller, and in an alloy it also counts how the atoms share the space.", "Our own script averages the atoms' charges, and gives any maximum of the density on a bond between two like atoms of a non-metal or metalloid to those atoms.", "Electrons between the atoms, as in an electride, count as an atom's unless the density has a maximum there."], "structure": {"cell": {"a": 5.671, "b": 11.288, "c": 4.225}, "sites": [["La", "4g", 0.2002, 0.3659, 0], ["Co", "2b", 0, 0, 0.5], ["B", "4h", 0.035, 0.1867, 0.5], ["B", "4h", 0.1288, 0.541, 0.5], ["B", "4h", 0.157, 0.6969, 0.5], ["B", "8i", 0.1996, 0.1121, 0.2029]], "relaxed_in": "r²SCAN", "starting_structure": "a calculated one from the Alexandria database"}, "values": {"mean_charges_e": {"La": 1.73, "Co": 0.08, "B": -0.35}, "mean_basin_volumes_Å3": {"La": 18.6, "Co": 11.0, "B": 8.7}}, "ground_state": {"method": "r²SCAN", "program": "our DFT code", "energy_above_hull_meV_per_atom": 0, "magnetic_order": "none"}, "run_times": {"this_property": ["Our DFT code, r²SCAN single point with Bader charges (26 atoms, 324 k-points): 21 s on 16 vCPUs (AMD EPYC)."]}}